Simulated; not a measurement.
{"formula": "K3PmCl6", "space_group": "P2_1/c", "property": "relaxed structure and formation energy", "method": {"name": "r²SCAN+rVV10", "program": "our DFT code"}, "notes": ["A learned potential took the relaxation's first steps, and DFT finished it. No distortion of lower symmetry was looked for, except any that an order of spins or orbitals brings, so the crystal may be unstable against one.", "The hull is built from a list of measured and predicted phases of these elements, in the same method. Most of those were relaxed by a learned potential and then loosely by DFT, which in a few left the potential's cell as it was.", "The density takes Pm's mass number as 145.", "A label such as K1 counts that element's sites, in the structure's order.", "The formation energy is relative to bcc K, double hcp Pm and Cl₂ molecules.", "Pm is calculated as trivalent, with its 4f electrons held in the core, so their moment and levels are left out. Its PAW file is pslibrary's, regenerated with an added f projector that was set by agreement with VASP.", "Holding 4f in the core leaves false steps in formation energy from one lanthanide to the next. The energy above the hull mostly cancels these steps. A frozen 4f shell overstates the lanthanides' contraction. In our r²SCAN tests against measured cells, insulators' volumes were typically 2% too large with Pr or Nd and 1 to 2% too small with Dy to Tm, against 0.5% too large with Y, La or Lu.", "Promethium has no stable isotope, so this crystal is radioactive.", "The gap in r²SCAN+rVV10 is usually too narrow, but the 4f levels that are left out, above all Pr's and Tb's, can really lie inside a wide gap, and make the real one narrower still."], "caution": "Some of these results are doubtful; see the notes after them.", "values": {"formation_energy_eV_per_atom": -2.477, "energy_above_hull_meV_per_atom": 41, "band_gap_eV": 5.79, "gap_is_direct": true, "least_direct_gap_eV": 5.79, "density_g_per_cm3": 2.56, "volume_Å3_per_atom": 30.8, "magnetic_order_without_4f_moments": "none", "dimensions_of_bonding": 3, "is_polar": false, "nearest_neighbours_Å": {"Pm–Cl": 2.71, "K–Cl": 3.02}, "neighbours": {"K1": "6 Cl (2 at 3.02, 2 at 3.05 and 2 at 3.08 Å) [KCl₆ octahedron, angles 82 to 98°]", "K2": "7 Cl at 3.09 to 3.59 Å [1 more Cl at 4.05 Å]", "Pm": "6 Cl (4 at 2.71 and 2 at 2.73 Å) [PmCl₆ octahedron]", "Cl1": "1 Pm at 2.71 Å and 4 K at 3.02 to 3.59 Å", "Cl2": "1 Pm at 2.73 Å and 3 K (1 at 3.08, 1 at 3.16 and 1 at 3.29 Å)", "Cl3": "1 Pm at 2.71 Å and 3 K (1 at 3.05, 1 at 3.09 and 1 at 3.11 Å)"}, "lowest_mixture_of_other_formulas": [{"formula": "K2PmCl5", "space_group": "Pnma", "share_of_atoms": 0.8, "formation_energy_eV_per_atom": -2.576, "structure_is_by_analogy": true}, {"formula": "KCl", "space_group": "Fm-3m", "share_of_atoms": 0.2, "formation_energy_eV_per_atom": -2.288, "structure_is_from": "the Materials Project"}], "energy_above_that_mixture_meV_per_atom": 41}, "structure": {"cell": {"a": 7.314, "b": 7.977, "c": 12.566, "beta": 122.83}, "sites": [["K", "2a", 0, 0, 0], ["K", "4e", 0.2081, 0.0841, 0.742], ["Pm", "2d", 0.5, 0, 0.5], ["Cl", "4e", 0.1398, 0.175, 0.4423], ["Cl", "4e", 0.257, 0.714, 0.4208], ["Cl", "4e", 0.4048, 0.0624, 0.2628]], "relaxed_in": "r²SCAN+rVV10", "before_relaxation": {"source": "a calculated one from the Open Quantum Materials Database", "space_group": "P2_1/c", "cell": {"a": 7.535, "b": 7.984, "c": 13.008, "beta": 124.04}, "sites": [["K", "2a", 0, 0, 0], ["K", "4e", 0.2125, 0.0724, 0.7412], ["Pm", "2d", 0.5, 0, 0.5], ["Cl", "4e", 0.151, 0.184, 0.44], ["Cl", "4e", 0.2467, 0.7201, 0.419], ["Cl", "4e", 0.4043, 0.062, 0.2682]]}}, "notes_on_the_results": {"notes": ["Learned potentials relaxed some other structures of this formula and put them higher, and DFT didn't calculate them, so one may still be lower.", "No moments survive from a start with parallel spins.", "The band gap is direct, at Γ."], "on_the_method": {"known_error": "On compounds with a large volume per atom in our tests, it missed measured formation enthalpies by 0.06 eV per atom and volumes by 1.7% on average. Its competing phases and elements may have used any of our builds. Put on one zero, their energies agreed within 0.13 meV per atom in nine of ten, but about one magnetic run in fifty ended in another state."}}, "run_times": {"relaxation_and_ground_state": ["The learned potential PET-OMat, first guess at the structure, which DFT may not use (20 atoms): 16 s on 4 vCPUs (Intel Xeon).", "Our DFT code, r²SCAN+rVV10 single point, 2 runs (20 atoms): 10 s (18 k-points, spin-polarised) and 18 s (72 k-points) on 16 vCPUs (Intel Xeon).", "Our DFT code, r²SCAN+rVV10 relaxation (20 atoms, 18 k-points, 5 steps): 14 s on 16 vCPUs (Intel Xeon).", "Our DFT code, r²SCAN+rVV10 single point with band energies, 2 runs (20 atoms, 24 k-points): 21 s (bands at 40 k-points) and 56 s (bands at 53 k-points) on 16 vCPUs.", "Together these used 33 vCPU-minutes."]}}